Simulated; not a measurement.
{"formula": "La2Pd5Zn2", "space_group": "P4/mmm", "property": "optical response and colour of a metal", "method": {"name": "r²SCAN", "program": "dft", "known_error": "In our tests on 21 metals, its reflectance near 633 nm missed the measured one by 4 percentage points in the median, but by 19 to 28 in copper, TiN and AuAl₂, and in an earlier test by 38 in VN."}, "notes": ["The spectrum is that of independent particles, without local fields or spin–orbit coupling. The free electrons' damping isn't calculated, but taken as 0.1 eV. The transitions between bands are smeared by 0.1 eV, and their lifetimes, which would smooth peaks and dips, are left out.", "A reflectance is a flat surface's at normal incidence, and the colour is that of its mirror reflection in daylight. They and ε are means over polarisations. The film is free-standing and has that mean ε, and the sunlight is AM1.5G. The sphere is far smaller than the wavelength, and a value for a range is a mean over photon energy. The dip is the lowest clear local minimum from 390 to 750 nm, and its place is only rough.", "r²SCAN misplaces the f levels of La, so the transitions from or to them are unreliable.", "The lowest plasmon is taken as the first energy at which ε₁ rises through zero with an ε₂ under 2, or under 5 if that zero is sharp. The strongest peak of energy loss can lie far higher. Over 8 eV ε₁ often grazes zero, so the plasmon can be many eV wide, and another zero could have counted. Its energy hasn't been tested against measurement."], "values": {"unscreened_plasma_energy_of_free_electrons_eV": 4.34, "polarisation_of_plasmon_and_onset": "none, as they are those of the mean ε", "lowest_plasmon_eV": 10.8, "interband_onset_eV": null, "reflectance_percent": {"450 nm": 49, "550 nm": 43, "633 nm": 48, "650 nm": 50}, "permittivity_at_633_nm": {"ε1": -0.83, "ε2": 13}, "dip_in_reflectance": {"wavelength_nm": 570, "reflectance_percent": 43}, "interband_ε2": {"0.5 eV": 47, "0.75 eV": 31, "1 eV": 30, "1.25 eV": 28, "1.5 eV": 21, "2 eV": 13, "3 eV": 12, "5 eV": 7.9}, "plasmonic_quality_−ε1/ε2_at_633_nm": 0.06, "colour_CIELAB": {"L*": 73, "a*": 3, "b*": -4, "C*": 5}, "sunlight_absorbed_by_an_opaque_piece_percent": 44, "daylight_through_a_10_nm_film_percent": 32, "width_of_hyperbolic_range_eV": 0.0, "absorption_of_a_small_sphere_in_water_um2_per_um3": {"400 to 700 nm": 17, "700 to 1350 nm": 6.4}, "mean_interband_ε2_from_800_to_2500_nm": 30}, "structure": {"cell": {"a": 4.27, "c": 9.318}, "sites": [["La", "1a", 0, 0, 0], ["La", "1b", 0, 0, 0.5], ["Pd", "1c", 0.5, 0.5, 0], ["Pd", "4i", 0, 0.5, 0.2245], ["Zn", "2h", 0.5, 0.5, 0.3655]], "relaxed_in": "r²SCAN", "starting_structure": "a calculated one from the Alexandria database"}, "ground_state": {"method": "r²SCAN", "program": "dft", "energy_above_hull_meV_per_atom": 72, "magnetic_order": "none"}, "notes_on_the_results": {"notes": ["The free electrons' plasma energy is 4.34 eV (4.4 across c and 4.3 along c). The mean ε₁ first rises through zero at 2.03 eV, but with an ε₂ of 13 that is too damped to count as a plasmon. The lowest zero that is sharp, or has little loss, is the plasmon at 10.80 eV.", "The mean ε₂ of the transitions between bands is already over 1 at 0.3 eV, the lowest energy that is looked at, so no onset is given. A clear window, in which it stays under 1 just above the plasmon, is looked for only where the plasmon lies under 5 eV.", "At 633 nm, depending on the polarisation, it reflects 50% across c and 45% along c, a contrast of 6 points by the unrounded values.", "Between 0.5 and 5 eV, a small sphere of it in water absorbs with its most prominent peak at 2.03 eV, where its cross-section for each volume is 17 μm² per μm³ and ε is −0.25 + 8.1i for the polarisation that absorbs most. By 5 eV that cross-section has risen further, to 67. The sphere's plasmon needs ε₁ near −3.5 and a small ε₂.", "From 2.40 eV to 3.77 eV, ε₁ is negative for one polarisation and positive for another, and that is the widest of several such stretches. But to count as hyperbolic it has to be larger in size than ε₂ in both, and no such range is 0.05 eV wide. Within that stretch it comes nearest at 3.14 eV, where ε is −3.4 + 12i across c and 3.8 + 13i along c."]}, "run_times": {"this_property": ["r²SCAN single point with independent-particle optics (9 atoms, 384 k-points, 192-point k-mesh for the optics, 168 bands, k·p interpolation between the k-points): 46 s on 4 vCPUs (AMD EPYC)."]}}